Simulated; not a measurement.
{"property": "adsorption energy", "adsorbate": "acetone", "adsorbate_name": "acetone", "adsorbate_formula": "C3H6O", "surface": "bare θ-TaN(0001), ending in Ta", "series": ["Adsorption of aldehydes and ketones on bare θ-TaN(0001), ending in Ta, changing the groups on the carbonyl"], "definition": "The energy of the slab with one adsorbate, less those of the relaxed clean slab and the free adsorbate, so that a negative one means binding. It has no zero-point, thermal or spin–orbit term.", "method": "Plane-wave PAW DFT, with a dipole correction and Gaussian smearing of 0.2 eV, extrapolated to none. r²SCAN+rVV10 relaxed the slabs at a cutoff of 570 eV with a shifted 2×2 mesh, and their energies are single points with a shifted 3×3 mesh. rev-vdW-DF2 and vdW-DF2 each relaxed the lowest structure and its references again, with no search of its own (so a looser form may be lower in it) and with the slab scaled to its own lattice, at 510 eV (570 for vdW-DF2). The free adsorbate is in a box, at Γ with 0.01 eV of smearing, relaxed from a conformer that the learned potential OrbMol chose. The DFT code's cutoffs are the middle of a smooth edge, and its single points have its search for lower electronic states. The slab's runs have no spin.", "slab": "The slab was cut from the bulk crystal, with 7 atomic layers, and Ta outermost on both sides. The lowest 3 are held at the bulk's places. Its cell has 48 Ta and 36 N, and one adsorbate on one side, which is 1.12 per nm².", "search": "The learned potential PET-MAD with D3 and another learned potential proposed poses from 240 starts and 48 further moves. DFT took a few steps in 10 trials, and went on to relax 2. The search was for the whole molecule, and didn't look for its reactions, whose products may lie much lower. Starts were put in contact, so a barrier may lie between the gas and a structure here.", "known_errors": "Against 5 measured energies of small molecules on RuO₂, IrO₂ and TiN, r²SCAN+rVV10 failed our check. It missed them by 0.47 eV on average (41% of their mean), mostly binding too strongly. The other methods' errors in the energies were 31% in rev-vdW-DF2, 17% in vdW-DF2 and 36% in RPBE. Against the RPA on its own structures, on Cu, Ru, Mo and TiN, r²SCAN+rVV10 bound molecules more strongly by 0.42 eV on average (44%, in 38 cases), and atoms and radicals by 0.45 eV (12%, in 17). rev-vdW-DF2 did so by 21% and 13%. In 70 random cases, two searches that were at least as thorough as this one differed by over 0.05 eV in five (by up to 1.2 eV, or about 50%), and in a sixth only one of them found a minimum with the molecule whole. So a lower structure is missed in a few per cent or more. In 25 cases, 1.3 to 2 times the area moved the energy by 0.02 eV on average (1%), and 0.19 at most. On ten metallic faces two more held layers moved CO's and O's energies by 0.06 eV on average (2%), and by 0.13 at most.", "notes": ["θ-TaN has the structure of WC, and isn't the usual hexagonal phase, ε. Barrier films are mostly cubic or amorphous.", "The energies here count from a higher, metastable form."], "adsorption_energy_eV": {"r²SCAN+rVV10": -3.1, "rev-vdW-DF2": null, "vdW-DF2": null}, "why_null": {"rev-vdW-DF2": "It didn't keep this form in that functional. It is split into C3H6 (bonded to the surface's Ta) and O (bonded to the surface's Ta). Within the adsorbate 1 C–O bond opened.", "vdW-DF2": "It didn't keep this form in that functional. It is split into C3H6 (bonded to the surface's Ta) and O (bonded to the surface's Ta). Within the adsorbate 1 C–O bond opened."}, "log10_of_the_desorption_rate_per_s": {"about": "Only an estimate, which takes the binding energy for the barrier. Its prefactor of 1e16 per second is assumed, and could be off by two or three powers of ten. Each 0.1 eV of error in the energy is about another, and r²SCAN+rVV10 mostly binds too strongly, so the true rate is probably higher. A reaction may come first.", "150 °C": {"r²SCAN+rVV10": -21}, "300 °C": {"r²SCAN+rVV10": -11}}, "in_r²SCAN+rVV10": {"geometry": {"about": "A bond here is a distance within 0.4 Å of the sum of two covalent radii, or 0.3 Å with H.", "binding": "Its O is bonded to 3 Ta of the surface; 1 of its C is bonded to 1 Ta of the surface.", "bonds_to_the_surface": {"adsorbate O (which had bonds to 1 C) to surface Ta (which had 3 N among its neighbours)": {"ang": [2.12, 2.14, 2.22], "bond_index_ICOBI": [0.48, 0.46, 0.32]}, "adsorbate C (which had bonds to 2 C and 1 O) to surface Ta (which had 3 N among its neighbours)": {"ang": [2.23], "bond_index_ICOBI": [0.59]}}, "height_of_its_lowest_O_over_the_outermost_Ta_ang": 1.32, "its_most_changed_bonds_free_and_adsorbed_ang": {"C–O": [[1.21, 1.556]], "C–H": [[1.087, 1.099], [1.087, 1.097], [1.093, 1.1], [1.093, 1.099]]}, "angles_free_and_adsorbed_deg": {"at its bonded C": [[116.2, 121.9, 121.9], [108.4, 108.4, 111.8]]}, "largest_move_in_the_slab_but_for_H_ang": {"Ta": 0.08}, "shortest_distance_to_its_periodic_images_ang": 6.65}, "parts_of_the_energy_eV": {"straining_the_slab": 0.1, "straining_the_adsorbate": 3.53, "joining_the_two_in_those_shapes": -6.73}, "rVV10's_term_within_the_whole_eV": -0.44, "bader_charges_e": {"net_on_the_adsorbate's_atoms": -1.12, "at_its_closest_bonds_before_and_after": {"adsorbate C (which had bonds to 2 C and 1 O)": [1.08, -0.02], "adsorbate O (which had bonds to 1 C)": [-1.19, -1.17], "surface Ta (which had 3 N among its neighbours)": [0.79, 1.1]}}, "dipole_of_the_free_adsorbate_debye": 3.07, "work_function_clean_and_covered_eV": [5.23, 4.37], "d_band_centre_of_the_clean_site_from_the_fermi_level_eV": {"Ta": 1.42}, "other_relaxed_structures": [{"binding": "Its O is bonded to 2 Ta of the surface; 1 of its C is bonded to 2 Ta of the surface; 1 of its H is bonded to 1 Ta of the surface; 1 of its C is bonded to 1 Ta of the surface.", "closest_bonds": ["adsorbate O (which had bonds to 1 C) to surface Ta (which had 3 N among its neighbours), 2.09 Å", "adsorbate O (which had bonds to 1 C) to surface Ta (which had 3 N among its neighbours), 2.15 Å"], "energy_from_the_same_zero_eV": -2.91}], "structure": {"about": "In Å, from the slab's nearest atom, with z along the outward normal.", "cell_ang": [[10.15, 0.0, 0.0], [-5.075, 8.79, 0.0], [0.0, 0.0, 30.0]], "adsorbate": ["C -0.85 1.84 3.03", "C 0.24 2.48 2.22", "C 1.30 3.09 3.09", "O 0.89 1.40 1.32", "H -1.44 2.63 3.52", "H -1.54 1.24 2.42", "H -0.44 1.18 3.81", "H 0.89 3.98 3.57", "H 2.19 3.39 2.52", "H 1.63 2.38 3.87"], "nearest_atoms_of_the_slab": ["Ta 0.00 0.00 0.00", "Ta 2.57 1.49 0.00", "Ta 0.00 2.98 0.06", "Ta -2.57 1.47 -0.01", "N 0.85 1.49 -1.45", "Ta 2.58 4.44 -0.02", "Ta 2.55 -1.46 -0.01", "Ta -2.52 -1.44 -0.01", "Ta 5.08 2.94 -0.01", "N 0.85 -1.45 -1.47"]}}, "orbital_levels_from_the_vacuum_eV": {"about": "An empty level within 1.2 eV of the vacuum is left out.", "r²SCAN+rVV10": {"free_adsorbate": {"highest_filled": -5.9, "lowest_empty": -1.28}}}, "runs_below": "They are those on the slab with its adsorbate, and any that ran out of memory. The references' had like inputs, and are left out with their warnings. The first steps were stopped after six on purpose, which the DFT code can call a failure.", "run_times": ["relaxations with a learned potential, and not DFT (94 atoms): 25 s on one shared H100.", "search for poses with the learned potential PET-MAD-S 1.6.0 and D3 (94 atoms): 859 s on 16 vCPUs (AMD EPYC).", "r²SCAN+rVV10 first steps from several poses in the DFT code, 3 runs (94 atoms): 549 to 3,307 s each on 8 vCPUs (AMD EPYC, Intel Xeon).", "r²SCAN+rVV10 relaxation (94 atoms): 595 s on 8 vCPUs (Intel Xeon).", "run in the DFT code that needed more memory, 2 runs: 762 to 921 s each on 8 vCPUs (AMD EPYC).", "r²SCAN+rVV10 single point (94 atoms): 752 s on 16 vCPUs (AMD EPYC).", "r²SCAN+rVV10 single point (94 atoms): 1,629 s on 8 vCPUs (Intel Xeon).", "rev-vdW-DF2 relaxation (94 atoms): 818 s on 8 vCPUs (Intel Xeon).", "rev-vdW-DF2 single point (94 atoms): 183 s on 8 vCPUs (AMD EPYC).", "vdW-DF2 relaxation (94 atoms): 1,381 s on 8 vCPUs (AMD EPYC).", "vdW-DF2 single point (94 atoms): 222 s on 8 vCPUs (AMD EPYC)."]}